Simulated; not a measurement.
{"formula": "CaNbSi2O7", "space_group": "C2", "property": "refractive index and optical absorption", "method": {"name": "r²SCAN by independent particles, moved to HSE06's gap, without excitons, local fields, phonons or spin–orbit coupling", "program": "dft", "known_error": "We have no test on magnets, and in our tests on 54 other crystals with direct gaps over 1.2 eV, it missed the refractive index measured below the gap by 3% on average."}, "notes": ["The onsets share the error of HSE06's gap. In our one test on a magnet of a 4d or 5d metal HSE06's gap was about 2 eV wider than the measured one, and in 44 magnetic insulators of 3d metals it missed by 0.7 eV on average.", "Coordinates of k are in the reciprocal axes of the conventional cell.", "The remaining notes are on the crystal's structure and ground state.", "r²SCAN can choose the wrong magnetic order, or give one to a crystal that really has none."], "caution": "Some of these results are doubtful; see the notes after them.", "structure": {"cell": {"a": 6.786, "b": 8.62, "c": 4.635, "beta": 100.37}, "sites": [["Ca", "2a", 0, 0, 0], ["Nb", "2a", 0, 0.6116, 0], ["Si", "4c", 0.2139, 0.2865, 0.4191], ["O", "2b", 0, 0.2257, 0.5], ["O", "4c", 0.126, 0.7954, 0.2796], ["O", "4c", 0.189, 0.4469, 0.2357], ["O", "4c", 0.2271, 0.6457, 0.7896]], "relaxed_in": "r²SCAN", "starting_structure": "a calculated one from the Open Quantum Materials Database"}, "values": {"refractive_index_at_long_wavelengths": 1.81, "electronic_permittivity": 3.28, "refractive_index_at_589_nm": 1.93, "refractive_index_at_589_nm_by_polarisation": {"at 32° from c": 1.89, "at 22° from a": 1.94, "along b": 1.95}, "birefringence_at_long_wavelengths": 0.055, "birefringence_at_589_nm": 0.069, "abbe_number": null, "onset_of_direct_absorption_at_1_per_μm_eV": 2.32, "onset_above_band_gap_eV": 0.17, "onset_of_direct_absorption_at_10_per_μm_eV": 2.33, "direct_absorption_at_589_nm_per_μm": 0, "efficiency_of_an_ideal_solar_cell_0.5_μm_thick_by_direct_absorption_percent": 8.1}, "ground_state": {"method": "r²SCAN", "program": "dft", "energy_above_hull_meV_per_atom": 44, "magnetic_order": "ferromagnetic", "kind_of_order_is_decided_in_this_method": false}, "notes_on_the_results": {"notes": ["Every transition is moved up by 1.38 eV, which makes the least direct gap 2.32 eV, as in HSE06. The band gap in HSE06 is 2.15 eV, and without phonons nothing is absorbed between the two.", "The transition across r²SCAN's least direct gap, at a point near k = (0.14, 0.48, 0.26), is weak: its Kane energy 2|p|²/m is 0.02 eV, as a mean over polarisations. No transition at that point up to 3.0 eV higher has a mean Kane energy of 1 eV. But absorption is strong just above that gap, so the transition across the least direct gap doesn't describe the edge.", "Up to 9 eV, the mean ε₂, smoothed by 0.1 eV, has a peak of 2.3 at 7.4 eV.", "The mean index doesn't rise from 656 nm to 486, where it is 1.88 and 1.73, so it has no Abbe number.", "Sunlight (AM1.5G) offers 11.6 mA/cm² above the band gap of 2.15 eV, of which a film 500 nm thick on a mirror, with no reflection at its front, absorbs 4.8 by direct transitions. With only the radiative loss of a perfect absorber with that gap, a film's efficiency would be 8.1%. That is as uncertain as the absorption near the edge.", "The shift exceeds the gap that it corrects, so the strength of the absorption near the edge is uncertain. Where that absorption is strong, the index is uncertain too, even at long wavelengths. In a magnet one shift for all transitions is crude, and those within an ion's own shell, which colour many such crystals, are missing.", "The remaining notes are on the crystal's structure and ground state.", "The magnetic order is undecided, since the lowest states are too close to rank with confidence.", "The gap depends on the order: in r²SCAN and on the same k-points, another state, with opposed spins and no net moment, has a gap that is 0.15 eV wider.", "Without a U, the gap in r²SCAN of a compound with moments on an open d shell can be several times too narrow."]}, "run_times": {"this_property": ["HSE06 single point with band energies (11 atoms, 54 k-points, bands at 6 k-points, spin-polarised): 30 s on 16 vCPUs (AMD EPYC).", "r²SCAN single point with independent-particle optics (11 atoms, 360 k-points, 180-point k-mesh for the optics, 78 bands, k·p interpolation between the k-points, spin-polarised): 35 s on 16 vCPUs (AMD EPYC).", "r²SCAN single point with independent-particle optics (11 atoms, 360 k-points, 1 k-point for the optics, 25 empty bands, spin-polarised): 41 s on 16 vCPUs (AMD EPYC).", "Together these used 28 vCPU-minutes."]}}